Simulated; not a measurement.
{"formula": "Zn7GaAl4", "space_group": "P-3m1", "property": "optical response and colour of a metal", "method": {"name": "r²SCAN", "program": "dft", "known_error": "In our tests on 21 metals, its reflectance near 633 nm missed the measured one by 4 percentage points in the median, but by 19 to 28 in copper, TiN and AuAl₂, and in an earlier test by 38 in VN."}, "notes": ["The spectrum is that of independent particles, without local fields or spin–orbit coupling. The free electrons' damping isn't calculated, but taken as 0.1 eV. The transitions between bands are smeared by 0.1 eV, and their lifetimes, which would smooth peaks and dips, are left out.", "A reflectance is a flat surface's at normal incidence, and the colour is that of its mirror reflection in daylight. They and ε are means over polarisations. The film is free-standing and has that mean ε, and the sunlight is AM1.5G. The sphere is far smaller than the wavelength, and a value for a range is a mean over photon energy. The dip is the lowest clear local minimum from 390 to 750 nm, and its place is only rough.", "The lowest plasmon is taken as the first energy at which ε₁ rises through zero with an ε₂ under 2, or under 5 if that zero is sharp. The strongest peak of energy loss can lie far higher. Over 8 eV ε₁ often grazes zero, so the plasmon can be many eV wide, and another zero could have counted. Its energy hasn't been tested against measurement."], "structure": {"cell": {"a": 2.837, "c": 26.176}, "sites": [["Zn", "1a", 0, 0, 0], ["Zn", "2c", 0, 0, 0.2473], ["Zn", "2d", "1/3", "2/3", 0.1667], ["Zn", "2d", "1/3", "2/3", 0.4144], ["Ga", "1b", 0, 0, 0.5], ["Al", "2d", "1/3", "2/3", 0.669], ["Al", "2d", "1/3", "2/3", 0.9167]], "relaxed_in": "r²SCAN", "starting_structure": "a calculated one from the Alexandria database"}, "values": {"unscreened_plasma_energy_of_free_electrons_eV": 9.7, "least_unscreened_plasma_energy_over_polarisations_eV": 9.29, "polarisation_of_plasmon_and_onset": "none, as they are those of the mean ε", "lowest_plasmon_eV": 13.93, "interband_onset_eV": null, "reflectance_percent": {"450 nm": 85, "550 nm": 82, "633 nm": 82, "650 nm": 82}, "permittivity_at_633_nm": {"ε1": -35, "ε2": 28}, "dip_in_reflectance": {"wavelength_nm": 620, "reflectance_percent": 82}, "interband_ε2": {"0.5 eV": 112, "0.75 eV": 125, "1 eV": 57, "1.25 eV": 32, "1.5 eV": 25, "2 eV": 27, "3 eV": 10, "5 eV": 1.5}, "plasmonic_quality_−ε1/ε2_at_633_nm": 1.2, "colour_CIELAB": {"L*": 93, "a*": 1, "b*": -2, "C*": 2}, "sunlight_absorbed_by_an_opaque_piece_percent": 13, "daylight_through_a_10_nm_film_percent": 10, "width_of_hyperbolic_range_eV": 0.0, "absorption_of_a_small_sphere_in_water_um2_per_um3": {"400 to 700 nm": 4.6, "700 to 1350 nm": 1.1}, "mean_interband_ε2_from_800_to_2500_nm": 67}, "ground_state": {"method": "r²SCAN", "program": "dft", "energy_above_hull_meV_per_atom": 37, "magnetic_order": "none"}, "notes_on_the_results": {"notes": ["The free electrons' plasma energy is 9.70 eV (9.9 across c and 9.3 along c). With the transitions between bands, the lowest plasmon lies at 13.93 eV, where the mean ε₁ rises through zero and ε₂, with the free electrons' part, is 0.45.", "The mean ε₂ of the transitions between bands is already over 1 at 0.3 eV, the lowest energy that is looked at, so no onset is given. A clear window, in which it stays under 1 just above the plasmon, is looked for only where the plasmon lies under 5 eV.", "At 633 nm, depending on the polarisation, it reflects 84% across c and 79% along c, a contrast of 5 points.", "The absorption of a small sphere of it in water has no strong, clear peak between 0.5 and 5 eV, but rises to 35 μm² per μm³ by 5 eV. The sphere's plasmon needs ε₁ near −3.5 and a small ε₂."]}, "run_times": {"this_property": ["r²SCAN single point with independent-particle optics (12 atoms, 441 k-points, 117 bands, k·p interpolation between the k-points): 2.0 min on 4 vCPUs (AMD EPYC)."]}}